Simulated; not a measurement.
{"formula": "TaVO4", "space_group": "I4_1md", "property": "electronic permittivity and Born charges", "method": {"name": "HSE06 perturbation theory, with the ions held, on the structure from r²SCAN+U (U = 1 eV on V), in its magnetic order", "program": "dft", "known_error": "In our tests of HSE06 on 15 magnetic insulators, beside four in which it gave no value or didn't finish, the electronic permittivity was typically 6% from the measured one, and no crystal's mean error was much over 10%, except in two compounds of Eu, whose values were 20 and 51% too high."}, "notes": ["The indices and the reflectance, at normal incidence, hold well below the gap and above the vibrations, and the polarisability is by Clausius and Mossotti's relation. A single permittivity is a mean over directions, and the single index and the reflectance follow from the mean electronic permittivity. The principal indices are listed lowest first, and the birefringence is their spread.", "Tensors have x along a and y in the plane of a and b, and a Born tensor is that of the atom at its site's listed position, with a row for each direction of the field. An element's sites are numbered in the structure's order.", "The structure's stability wasn't tested in HSE06.", "The values leave out spin–orbit coupling.", "The remaining notes are on the crystal's structure and ground state.", "In our tests on oxides, the gap in r²SCAN with a U missed measured ones by 0.5 eV on average, and was about as often too wide as too narrow.", "r²SCAN+U can choose the wrong magnetic order, or give one to a crystal that really has none."], "caution": "Some of these results are doubtful; see the notes after them.", "structure": {"cell": {"a": 6.614, "c": 6.09}, "sites": [["Ta", "4a", 0, 0, 0], ["V", "4a", 0, 0, 0.4882], ["O", "8b", 0, 0.2991, 0.4809], ["O", "8b", 0, 0.3022, 0.9948]], "relaxed_in": "r²SCAN+U (U = 1 eV on V)", "starting_structure": "a calculated one from the Materials Project"}, "values": {"electronic_permittivity": 5.07, "refractive_index": 2.25, "principal_refractive_indices": [2.237, 2.237, 2.278], "birefringence": 0.041, "reflectance_below_the_gap": 0.148, "electronic_polarisability_Å3_per_formula_unit": 9.15, "electronic_permittivity_tensor": [[5.0, 0, 0], [0, 5.0, 0], [0, 0, 5.19]], "born_charges_e": [{"site": "Ta", "mean": 7.23, "tensor": [[6.78, 0, 0], [0, 7.59, 0], [0, 0, 7.33]]}, {"site": "V", "mean": 3.78, "tensor": [[2.56, 0, 0], [0, 4.92, 0], [0, 0, 3.86]]}, {"site": "O1", "mean": -2.55, "tensor": [[-1.23, 0, 0], [0, -3.8, 0.9], [0, 0.35, -2.62]]}, {"site": "O2", "mean": -2.96, "tensor": [[-1.3, 0, 0], [0, -4.59, -0.53], [0, -0.21, -2.97]]}]}, "ground_state": {"method": "r²SCAN+U", "program": "dft", "energy_above_hull_meV_per_atom": 0, "magnetic_order": "ferromagnetic"}, "notes_on_the_results": {"notes": ["Where the gap without exact exchange is narrow or closed, as it is here, HSE06's electronic permittivity can be far off."]}, "run_times": {"this_property": ["HSE06 single point (12 atoms, 4×4×4 k-mesh, spin-polarised): 90 s on 16 vCPUs (Intel Xeon).", "HSE06 DFPT permittivity and Born charges with their ground state (12 atoms, 4×4×4 k-mesh, spin-polarised): 13 min on 16 vCPUs (Intel Xeon).", "Together these used 3.8 vCPU-hours."]}}